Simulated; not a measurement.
{"formula": "Rb3UI2Cl6", "space_group": "C2/m", "property": "band gap", "method": {"name": "HSE06, without phonons or spin–orbit coupling", "program": "dft", "known_error": "We have no test on such magnets, and in our tests on four magnetic dioxides of actinides HSE06 missed the measured gap by 0.3 eV on average."}, "notes": ["The least direct gap is taken within one spin.", "HSE06 with spin–orbit coupling isn't set up here for magnets.", "Spin–orbit coupling, which is left out, splits a partly filled f shell, and may change this gap markedly.", "Coordinates of k are in the reciprocal axes of the conventional cell.", "The remaining notes are on the crystal's structure and ground state.", "The ground state's moments on uranium are the spins alone, without the orbital moments that spin–orbit coupling brings. The real moments on uranium, and their order, may be quite different, or they may vanish.", "The ground state's two gaps alone don't show whether spin–orbit coupling has inverted the bands.", "r²SCAN+U can choose the wrong magnetic order, or give one to a crystal that really has none."], "caution": "The crystal's structure or ground state is in some doubt; see the notes after the results.", "structure": {"cell": {"a": 17.856, "b": 9.263, "c": 5.801, "beta": 90.07}, "sites": [["Rb", "2a", 0, 0, 0], ["Rb", "4f", 0.25, 0.25, 0.5], ["U", "2d", 0, 0.5, 0.5], ["I", "4i", 0.1983, 0, 0.9627], ["Cl", "4i", 0.3845, 0, 0.2495], ["Cl", "8j", 0.0633, 0.302, 0.2644]], "relaxed_in": "r²SCAN+U (U = 1 eV on uranium)", "starting_structure": "a calculated one from the Alexandria database"}, "values": {"band_gap_eV": 1.68, "gap_type": "indirect, but nearly direct", "valence_top_at": "Γ", "conduction_bottom_at": "zone-boundary point k = (1, 0, 0)", "least_direct_gap_eV": 1.69, "least_direct_gap_at": "zone-boundary point k = (1, 0, 0)", "band_gap_with_spin_orbit_eV": null, "sizes_of_the_largest_moments_within_atomic_spheres_μB": {"U": 1.08}}, "ground_state": {"method": "r²SCAN+U", "program": "dft", "energy_above_hull_meV_per_atom": 86, "band_gap_eV": 0.89, "band_gap_with_spin_orbit_eV": 0.55, "magnetic_order": "ferromagnetic", "kind_of_order_is_decided_in_this_method": false}, "notes_on_the_results": {"notes": ["Both edges belong to the majority spin.", "The remaining notes are on the crystal's structure and ground state.", "The magnetic order is undecided, since the lowest states are too close to rank with confidence."]}, "run_times": {"this_property": ["HSE06 single point with band energies, 2 runs (12 atoms, 18 k-points, bands at 5 k-points, spin-polarised): 7.4 to 9.4 min each on 16 vCPUs (Intel Xeon).", "PBEsol+U single point, 2 runs (12 atoms, 9 k-points, spin-polarised): 13 to 21 s each on 4 vCPUs (Intel Xeon).", "PBEsol+U search for the lowest filling of the orbitals (12 atoms, 9 k-points, spin-polarised, light settings): 2.2 min on 4 vCPUs (Intel Xeon).", "Together these used 4.7 vCPU-hours."]}}